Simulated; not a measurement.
{"formula": "In2Nb3Cl9", "space_group": "C2/m", "property": "electric field gradients and quadrupole couplings", "method": {"name": "r²SCAN", "program": "dft", "known_error": "In our tests on 74 crystals, 83 quadrupole couplings of various elements lay typically 10% from the measured ones, and within 25% four times in five, though small ones can be far off."}, "notes": ["The gradients are for atoms at rest. Vzz is the tensor's principal value of largest size. A coupling is the size of eQVzz/h, for the isotope's tabulated quadrupole moment Q (Stone, IAEA, INDC(NDS)-0833, 2021). A site's number counts its element's sites in the structure's order.", "Spin–orbit coupling is left out, which can move the gradients at and beside In. In our tests it moved some heavy elements' by next to nothing, and Bi's in Bi₂Se₃ by over half."], "caution": "Some of these results are doubtful; see the notes after them.", "structure": {"cell": {"a": 11.294, "b": 15.105, "c": 9.608, "beta": 116.26}, "sites": [["In", "8j", 0.1059, 0.1488, 0.3429], ["Nb", "4i", 0.3959, 0, 0.1322], ["Nb", "8j", 0.1239, 0.4038, 0.1416], ["Cl", "4g", 0, 0.2718, 0], ["Cl", "4i", 0.2031, 0, 0.6658], ["Cl", "4i", 0.264, 0, 0.2973], ["Cl", "8j", 0.025, 0.3859, 0.3223], ["Cl", "8j", 0.2178, 0.2198, 0.6747], ["Cl", "8j", 0.2324, 0.1145, 0.988]], "relaxed_in": "r²SCAN", "starting_structure": "a calculated one from the Materials Cloud three-dimensional crystals database, as copied in the data set Massive Atomic Diversity"}, "values": {"sites": {"In": {"Vzz_1e21_V_per_m2": 4.71, "asymmetry": 0.98, "isotope": "115In", "quadrupole_coupling_size_MHz": 87.9, "highest_NQR_line_MHz": 13.4}, "Nb1": {"Vzz_1e21_V_per_m2": -8.3, "asymmetry": 0.02, "isotope": "93Nb", "quadrupole_coupling_size_MHz": 64.2, "highest_NQR_line_MHz": 10.7}, "Nb2": {"Vzz_1e21_V_per_m2": -7.09, "asymmetry": 0.37, "isotope": "93Nb", "quadrupole_coupling_size_MHz": 54.9, "highest_NQR_line_MHz": 9.05}, "Cl1": {"Vzz_1e21_V_per_m2": -9.05, "asymmetry": 0.61, "Vzz_axis": "at 86° to its shortest bond (to Nb)", "isotope": "35Cl", "quadrupole_coupling_size_MHz": 17.9, "highest_NQR_line_MHz": 9.48}, "Cl2": {"Vzz_1e21_V_per_m2": -8.61, "asymmetry": 0.76, "Vzz_axis": "at 89° to its shortest bond (to Nb)", "isotope": "35Cl", "quadrupole_coupling_size_MHz": 17.0, "highest_NQR_line_MHz": 9.27}, "Cl3": {"Vzz_1e21_V_per_m2": 10.2, "asymmetry": 0.65, "Vzz_axis": "towards a neighbouring Nb", "isotope": "35Cl", "quadrupole_coupling_size_MHz": 20.2, "highest_NQR_line_MHz": 10.8}, "Cl4": {"Vzz_1e21_V_per_m2": -8.57, "asymmetry": 0.59, "Vzz_axis": "at 89° to its shortest bond (to Nb)", "isotope": "35Cl", "quadrupole_coupling_size_MHz": 16.9, "highest_NQR_line_MHz": 8.93}, "Cl5": {"Vzz_1e21_V_per_m2": 6.91, "asymmetry": 0.68, "Vzz_axis": "towards a neighbouring Nb", "isotope": "35Cl", "quadrupole_coupling_size_MHz": 13.6, "highest_NQR_line_MHz": 7.32}, "Cl6": {"Vzz_1e21_V_per_m2": -8.65, "asymmetry": 0.6, "Vzz_axis": "at 88° to its shortest bond (to Nb)", "isotope": "35Cl", "quadrupole_coupling_size_MHz": 17.1, "highest_NQR_line_MHz": 9.03}}}, "ground_state": {"method": "r²SCAN", "program": "dft", "energy_above_hull_meV_per_atom": 0, "magnetic_order": "none"}, "notes_on_the_results": {"notes": ["By Löwdin's projections, Cl1's p orbital along the axis of Vzz holds 1.87 electrons, and the two across it 1.72 each on average; Cl3's p orbital along the axis of Vzz holds 1.71 electrons, and the two across it 1.88 each on average; Cl6's p orbital along the axis of Vzz holds 1.87 electrons, and the two across it 1.72 each on average. These counts move charge from anions to cations, so they compare only between sites with like neighbours, and to about 0.03 electron. In our tests an imbalance of under 0.2 electron followed the gradient poorly.", "Where the asymmetry is near 1, Vzz's sign and axis say little.", "The remaining notes are on the crystal's structure and ground state.", "At its size, the gap in r²SCAN is typically 20 to 40% too narrow, by our tests, and can be under half the real one."]}, "run_times": {"this_property": ["r²SCAN single point with electric field gradients (28 atoms, 60 k-points): 17 s on 16 vCPUs (AMD EPYC).", "r²SCAN single point (28 atoms, 60 k-points): 26 s on 16 vCPUs (AMD EPYC).", "Together these used 11 vCPU-minutes."]}}